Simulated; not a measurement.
{"formula": "Ca2Zn3Ga", "space_group": "Cm", "property": "surface energy and work function", "of": {"face": "(0 1 0)", "termination": "Ca2Zn3Ga, with Ca2Zn3Ga at 2.23 Å beneath it as cut"}, "method": {"name": "r²SCAN on a slab", "program": "dft", "known_error": "In our r²SCAN tests, work functions were 0.2 eV too low on average and up to 0.7 (37 faces of 16 crystals), and five elements' mean surface energies within 21% of measurement; compounds' are untested."}, "notes": ["The surface stress is rough: in our test on one face of a metal, it went from 0.8 to 1.9 N/m with the mesh and the thickness.", "The cut breaks 21.5 Ca–Zn (3.06 to 3.31 Å), 7.2 Ca–Ga (3.09 to 3.29 Å), 3.6 Ca–Ca (3.85 Å), 3.6 Zn–Ga (2.58 Å) and 3.6 Zn–Zn (2.59 Å) bonds per nm², for the two new faces together.", "The slab is bare and stoichiometric. A learned potential (PET-OMat) chose its cut and starting positions, from which r²SCAN relaxed it. A reconstruction may have been missed, and no other thickness was tried."], "values": {"surface_energy_J_per_m2": 1.03, "work_function_eV": 3.64, "tensile_surface_stress_averaged_over_directions_N_per_m": 1.0, "outer_atoms_move_out_from_slab_middle_A": {"Ca": 0.04, "Zn": -0.03, "Ga": 0.08}}, "structure": {"cell": {"a": 10.524, "b": 4.453, "c": 7.29, "beta": 133.32}, "sites": [["Ca", "2a", 0, 0, 0], ["Ca", "2a", 0.0893, 0, 0.5924], ["Zn", "2a", 0.3797, 0, 0.5791], ["Zn", "2a", 0.3826, 0, 0.1856], ["Zn", "2a", 0.7097, 0, 0.0227], ["Ga", "2a", 0.709, 0, 0.4033]], "relaxed_in": "r²SCAN", "starting_structure": "a calculated one from the Materials Project", "slab": {"atoms": 30, "thickness_A": 11.1, "surface_cell": {"a": 7.29, "b": 7.66, "gamma": 89.5}}}, "ground_state": {"method": "r²SCAN", "program": "dft", "energy_above_hull_meV_per_atom": 0, "magnetic_order": "none"}, "run_times": {"this_property": ["The learned potential PET-OMat, first guess at the structure, which DFT may not use (6 atoms): 7 s on 4 vCPUs (Intel Xeon).", "The learned potential PET-OMat, screening and relaxations of candidate slabs, 3 runs (at most 112 atoms): from 30 s (1 face) to 2.4 min (15 faces) on 16 vCPUs, summing to 3.5 min.", "r²SCAN relaxation in a fixed cell, 3 runs (cell with vacuum, 4 steps): from 27 s (18 atoms, 81 k-points) to 48 s (30 atoms, 25 k-points) on 16 vCPUs, summing to 2.0 min.", "r²SCAN single point, 6 runs: from 19 s (6 atoms, 13×13×13 k-mesh) to 56 s (30 atoms, 64 k-points, cell with vacuum) on 16 vCPUs, summing to 3.2 min.", "Together these used 2.3 vCPU-hours.", "These runs were for 3 cuts of its faces together."]}}